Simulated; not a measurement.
{"formula": "La2ZrS5", "space_group": "Pnma", "property": "electric field gradients and quadrupole couplings", "method": {"name": "r²SCAN", "program": "dft", "known_error": "In our tests on 74 crystals, 83 quadrupole couplings of various elements lay typically 10% from the measured ones, and within 25% four times in five, though small ones can be far off."}, "notes": ["The gradients are for atoms at rest. Vzz is the tensor's principal value of largest size. A coupling is the size of eQVzz/h, for the isotope's tabulated quadrupole moment Q (Stone, IAEA, INDC(NDS)-0833, 2021). A site's number counts its element's sites in the structure's order.", "The remaining notes are on the crystal's structure and ground state.", "The gap in r²SCAN is typically 20 to 30% too narrow, by our tests."], "caution": "Some of these results are doubtful; see the notes after them.", "values": {"sites": {"La": {"Vzz_1e21_V_per_m2": 6.96, "asymmetry": 0.31, "Vzz_axis": "at 69° to its shortest bond (to S)", "isotope": "139La", "quadrupole_coupling_size_MHz": 34.7, "highest_NQR_line_MHz": 7.36}, "Zr": {"Vzz_1e21_V_per_m2": 5.67, "asymmetry": 0.75, "isotope": "91Zr", "quadrupole_coupling_size_MHz": 24.1, "highest_NQR_line_MHz": 6.65}, "S1": {"Vzz_1e21_V_per_m2": 1.57, "asymmetry": 0.78, "isotope": "33S", "quadrupole_coupling_size_MHz": 2.63, "highest_NQR_line_MHz": 1.44}, "S2": {"Vzz_1e21_V_per_m2": -0.83, "asymmetry": 0.88, "isotope": "33S", "quadrupole_coupling_size_MHz": 1.39, "highest_NQR_line_MHz": 0.777}, "S3": {"Vzz_1e21_V_per_m2": -1.83, "asymmetry": 0.85, "isotope": "33S", "quadrupole_coupling_size_MHz": 3.07, "highest_NQR_line_MHz": 1.71}, "S4": {"Vzz_1e21_V_per_m2": 2.14, "asymmetry": 0.76, "isotope": "33S", "quadrupole_coupling_size_MHz": 3.59, "highest_NQR_line_MHz": 1.96}}}, "structure": {"cell": {"a": 11.599, "b": 8.224, "c": 7.445}, "sites": [["La", "8d", 0.1724, 0.0013, 0.0529], ["Zr", "4c", 0.0093, 0.25, 0.5729], ["S", "4c", 0.0046, 0.25, 0.9417], ["S", "4c", 0.19, 0.25, 0.3576], ["S", "4c", 0.2932, 0.25, 0.8368], ["S", "8d", 0.0762, 0.5339, 0.6739]], "relaxed_in": "r²SCAN", "starting_structure": "a measured one from the Crystallography Open Database"}, "ground_state": {"method": "r²SCAN", "program": "dft", "energy_above_hull_meV_per_atom": 0, "magnetic_order": "none"}, "notes_on_the_results": {"notes": ["Where the asymmetry is near 1, Vzz's sign and axis say little."]}, "run_times": {"this_property": ["r²SCAN single point with electric field gradients (32 atoms, 72 k-points): 15 s on 16 vCPUs (AMD EPYC)."]}}